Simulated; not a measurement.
{"formula": "Sr2Pd4Bi3Sb", "space_group": "P-4m2", "property": "plasma frequency and Fermi velocity", "method": {"name": "r²SCAN+rVV10", "program": "The DFT code and BoltzTraP2 26.3.1", "known_error": "In our tests on 28 metals, its plasma frequencies missed the measured ones by 13% in the median and were mostly too high, most of all in the magnets Fe and FeSn, at 1.7 and 2.6 times the measured."}, "notes": ["BoltzTraP2 interpolated the bands from 228 irreducible k-points. The sums over the Fermi surface are at 300 K, without spin–orbit coupling. The plasma frequency is Drude's, unscreened. All electrons are taken to have one mean free path λ, which isn't calculated. Correlations that make electrons heavier are left out."], "values": {"plasma_frequency_eV": 3.7, "rms_fermi_velocity_1e5_m_per_s": 5.37, "resistivity_times_mean_free_path_1e-16_ohm_m2": 21.5, "lowest_plasma_frequency_eV": 2.11, "highest_plasma_frequency_eV": 4.28, "resistivity_times_mean_free_path_along_best_axis_1e-16_ohm_m2": 16.6, "resistivity_times_mean_free_path_along_worst_axis_1e-16_ohm_m2": 52.5}, "structure": {"cell": {"a": 4.793, "c": 10.748}, "sites": [["Sr", "2g", 0, 0.5, 0.2416], ["Pd", "1a", 0, 0, 0], ["Pd", "1b", 0.5, 0.5, 0], ["Pd", "2g", 0, 0.5, 0.6223], ["Bi", "1c", 0.5, 0.5, 0.5], ["Bi", "2g", 0, 0.5, 0.8736], ["Sb", "1d", 0, 0, 0.5]], "relaxed_in": "r²SCAN+rVV10", "starting_structure": "a calculated one from the Alexandria database"}, "ground_state": {"method": "r²SCAN+rVV10", "program": "dft", "energy_above_hull_meV_per_atom": 21, "magnetic_order": "none"}, "notes_on_the_results": {"notes": ["The plasma frequency is 4.28 eV in the ab plane and 2.11 along c, with a root mean square of 3.70. On their own k-mesh, these sums have 0.45 states per eV and atom at the Fermi level.", "The resistivity times λ is 16.6 × 10⁻¹⁶ Ω m² in the ab plane and 52.5 along c, with a harmonic mean of 21.5."]}, "run_times": {"this_property": ["r²SCAN+rVV10 single point with band energies, 5 runs (10 atoms, 192 k-points): from 11 s (bands at 40 k-points) to 39 s (bands at 320 k-points) on 16 vCPUs (AMD EPYC), summing to 1.9 min.", "BoltzTraP2, band interpolation and Boltzmann transport, 3 runs (10 atoms, 5 bands): from 4 s (40 irreducible k-points) to 6 s (228 irreducible k-points) on 4 vCPUs, summing to 14 s.", "Together these used 32 vCPU-minutes."]}}